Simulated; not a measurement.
{"formula": "NaMnBr5", "space_group": "P-1", "property": "electric field gradients and quadrupole couplings", "method": {"name": "r²SCAN+U+rVV10 (U = 1.7 eV on Mn)", "program": "dft", "known_error": "In our tests on 74 crystals, none a known magnet or with a U, 83 quadrupole couplings lay typically 10% from the measured ones, but small ones can be far off, and in four salts with nearly degenerate d orbitals Fe's Mössbauer splittings were mostly 1.6 to 3 times too large."}, "notes": ["The gradients are for atoms at rest. Vzz is the tensor's principal value of largest size. A coupling is the size of eQVzz/h, for the isotope's tabulated quadrupole moment Q (Stone, IAEA, INDC(NDS)-0833, 2021). A site's number counts its element's sites in the structure's order.", "The gradients are those of the magnetic state, whose order, uneven filling of the orbitals or slight distortion can give a site a gradient or an asymmetry that the structure's symmetry forbids. Where it makes a site's atoms differ, the largest is given. An NQR line leaves out the hyperfine field of that order, which would split it.", "The remaining notes are on the crystal's structure and ground state.", "In our tests on five chlorides and bromides, the gap in r²SCAN with a U was up to 1.5 eV too narrow.", "r²SCAN+U+rVV10 can choose the wrong magnetic order, or give one to a crystal that really has none."], "caution": "The crystal's structure or ground state is in some doubt; see the notes after the results.", "values": {"sites": {"Na": {"Vzz_1e21_V_per_m2": 0.23, "asymmetry": 0.65, "isotope": "23Na", "quadrupole_coupling_size_MHz": 0.57, "highest_NQR_line_MHz": 0.304}, "Mn1": {"Vzz_1e21_V_per_m2": 2.08, "asymmetry": 0.53, "isotope": "55Mn", "quadrupole_coupling_size_MHz": 16.6, "highest_NQR_line_MHz": 4.76}, "Mn2": {"Vzz_1e21_V_per_m2": -1.86, "asymmetry": 0.64, "isotope": "55Mn", "quadrupole_coupling_size_MHz": 14.8, "highest_NQR_line_MHz": 4.17}, "Br1": {"Vzz_1e21_V_per_m2": 35.2, "asymmetry": 0.46, "Vzz_axis": "towards a neighbouring Mn", "isotope": "79Br", "quadrupole_coupling_size_MHz": 263, "highest_NQR_line_MHz": 136}, "Br2": {"Vzz_1e21_V_per_m2": 39.9, "asymmetry": 0.52, "Vzz_axis": "at 14° to its shortest bond (to Mn)", "isotope": "79Br", "quadrupole_coupling_size_MHz": 298, "highest_NQR_line_MHz": 156}, "Br3": {"Vzz_1e21_V_per_m2": 36.1, "asymmetry": 0.05, "Vzz_axis": "towards a neighbouring Mn", "isotope": "79Br", "quadrupole_coupling_size_MHz": 270, "highest_NQR_line_MHz": 135}, "Br4": {"Vzz_1e21_V_per_m2": -29.8, "asymmetry": 0.33, "Vzz_axis": "at 88° to its shortest bond (to Mn)", "isotope": "79Br", "quadrupole_coupling_size_MHz": 223, "highest_NQR_line_MHz": 113}, "Br5": {"Vzz_1e21_V_per_m2": 40.4, "asymmetry": 0.06, "Vzz_axis": "towards a neighbouring Mn", "isotope": "79Br", "quadrupole_coupling_size_MHz": 301, "highest_NQR_line_MHz": 151}}}, "structure": {"cell": {"a": 6.538, "b": 7.263, "c": 9.379, "alpha": 109.4, "beta": 92.1, "gamma": 111.17}, "sites": [["Na", "2i", 0.4019, 0.6469, 0.2177], ["Mn", "1a", 0, 0, 0], ["Mn", "1b", 0, 0, 0.5], ["Br", "2i", 0.0476, 0.6924, 0.8155], ["Br", "2i", 0.0839, 0.873, 0.2077], ["Br", "2i", 0.2746, 0.3591, 0.5608], ["Br", "2i", 0.2997, 0.889, 0.569], ["Br", "2i", 0.4029, 0.2239, 0.0343]], "relaxed_in": "r²SCAN+U+rVV10 (U = 1.7 eV on Mn)", "starting_structure": "a calculated one from the Alexandria database"}, "ground_state": {"method": "r²SCAN+U+rVV10", "program": "dft", "energy_above_hull_meV_per_atom": 133, "magnetic_order": "ferromagnetic"}, "notes_on_the_results": {"notes": ["By Löwdin's projections, Br2's p orbital along the axis of Vzz holds 1.60 electrons, and the two across it 1.92 each on average; Br3's p orbital along the axis of Vzz holds 1.60 electrons, and the two across it 1.91 each on average; Br5's p orbital along the axis of Vzz holds 1.60 electrons, and the two across it 1.93 each on average. These counts move charge from anions to cations, so they compare only between sites with like neighbours, and to about 0.03 electron. In our tests such counts followed large changes of a gradient, but not always those of about 10%.", "The remaining notes are on the crystal's structure and ground state.", "The crystal's relaxation began in space group C2/c with 14 atoms in the primitive cell, and didn't keep that symmetry.", "The electrons with a U may settle in several states, and this is the lowest that a search found in this cell."]}, "run_times": {"this_property": ["r²SCAN+U+rVV10 single point with electric field gradients (28 atoms, 140 k-points, spin-polarised): 5.4 min on 16 vCPUs (Intel Xeon).", "r²SCAN+U+rVV10 single point (28 atoms, 140 k-points, spin-polarised): 6.8 min on 16 vCPUs (Intel Xeon).", "Together these used 3.2 vCPU-hours."]}}